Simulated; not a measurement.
{"series": "Gases splitting across Si–O in amorphous SiOₓ with x = 1.5", "what_changes": "the gas", "about": "These values are gathered from the members' own records, and the series may have further members that aren't given here. A pair of members is compared in the methods that have both. The methods disagree on it if two put it in opposite orders, each by more than any stated margin, and it's otherwise too close to tell if one is within that margin. Signs are counted likewise. A percentage is null where the mean size is within the margin. Agreement between methods doesn't show that they're right.", "quantities": [{"quantity": "the lowest top over the free gas, in eV", "methods_and_checks": ["Plane-wave PAW DFT in VASP 6.6.1, at Γ, in periodic amorphous cells with no surface, which a learned potential quenched or annealed and DFT relaxed. The learned potential PET-MAD searched the bonds, and r²SCAN+rVV10 repeated a few. The other methods are single points at its structures. A molecule H–Y splits across a bond M–X, to give M–Y and X–H. It reacts, with no second one to help it, and energies have no zero-point term. A top is a path's highest saddle, and its barrier counts from the lowest minimum found before it, inside the film. A lowest value is among the few bonds that DFT repeated, and a typical one is a mean over about three near the potential's median. Energies over the free gas include the strain of making room in a cell of fixed volume, which a surface would spare, and which can outweigh the bonds' own energies in a dense film or for a large molecule. At a metal, Y usually ends among several cations, of which M is only one and needn't be the nearest, so a film's different bonds can give much the same products. In a silicate X may have no second Si, so that the reaction there cuts no bridge between two Si. These reactions missed our thin check against measurements: the lowest energies of reaction were about 1.1 eV (530%) too low, the measured ones lay between our lowest and typical ones, and one of three orders was wrong. In small molecules all four functionals put such tops about 0.2 eV (15%) under CCSD(T)'s, so their agreement doesn't bound the error. A typical value is also unsure by about 0.2 eV (11 to 27%), from the choice of bonds. In films with a metal, a harder search moved values by up to 0.4 eV (about half their size), and a large molecule's typical ones by far more."], "members": [{"member": "H₂", "r²SCAN+rVV10": 1.81, "r²SCAN": 1.91, "rev-vdW-DF2": 1.78, "PBE0-D3(BJ)": 1.78}, {"member": "NH₃", "r²SCAN+rVV10": 0.53, "r²SCAN": 0.79, "rev-vdW-DF2": 0.48, "PBE0-D3(BJ)": 0.58}, {"member": "H₂O", "r²SCAN+rVV10": 0.41, "r²SCAN": 0.62, "rev-vdW-DF2": 0.39, "PBE0-D3(BJ)": 0.53}, {"member": "HF", "r²SCAN+rVV10": 0.2, "r²SCAN": 0.35, "rev-vdW-DF2": 0.27, "PBE0-D3(BJ)": 0.36}, {"member": "HCl", "r²SCAN+rVV10": 0.23, "r²SCAN": 0.51, "rev-vdW-DF2": 0.21, "PBE0-D3(BJ)": 0.23}], "agreement": {"margin": 0.1, "all methods": {"on_each_member's_sign": {"agree": 5, "disagree": 0}, "on_each_pair's_order": {"agree": 8, "disagree": 1, "too_close_to_tell": 1}}, "r²SCAN against r²SCAN+rVV10": {"on_each_member's_sign": {"agree": 5, "disagree": 0}, "on_each_pair's_order": {"agree": 9, "disagree": 0, "too_close_to_tell": 1}, "mean_difference": 0.2, "mean_absolute_difference_as_percent_of_the_mean_size": 31.4, "mean_absolute_difference_in_changes_between_members_as_percent_of_their_mean_size": 13.4}, "rev-vdW-DF2 against r²SCAN+rVV10": {"on_each_member's_sign": {"agree": 5, "disagree": 0}, "on_each_pair's_order": {"agree": 8, "disagree": 0, "too_close_to_tell": 2}, "mean_difference": -0.01, "mean_absolute_difference_as_percent_of_the_mean_size": 6.0, "mean_absolute_difference_in_changes_between_members_as_percent_of_their_mean_size": 7.1}, "PBE0-D3(BJ) against r²SCAN+rVV10": {"on_each_member's_sign": {"agree": 5, "disagree": 0}, "on_each_pair's_order": {"agree": 8, "disagree": 0, "too_close_to_tell": 2}, "mean_difference": 0.06, "mean_absolute_difference_as_percent_of_the_mean_size": 11.3, "mean_absolute_difference_in_changes_between_members_as_percent_of_their_mean_size": 14.2}}}, {"quantity": "the barrier at the bond with the lowest top, in eV", "methods_and_checks": ["Plane-wave PAW DFT in VASP 6.6.1, at Γ, in periodic amorphous cells with no surface, which a learned potential quenched or annealed and DFT relaxed. The learned potential PET-MAD searched the bonds, and r²SCAN+rVV10 repeated a few. The other methods are single points at its structures. A molecule H–Y splits across a bond M–X, to give M–Y and X–H. It reacts, with no second one to help it, and energies have no zero-point term. A top is a path's highest saddle, and its barrier counts from the lowest minimum found before it, inside the film. A lowest value is among the few bonds that DFT repeated, and a typical one is a mean over about three near the potential's median. Energies over the free gas include the strain of making room in a cell of fixed volume, which a surface would spare, and which can outweigh the bonds' own energies in a dense film or for a large molecule. At a metal, Y usually ends among several cations, of which M is only one and needn't be the nearest, so a film's different bonds can give much the same products. In a silicate X may have no second Si, so that the reaction there cuts no bridge between two Si. These reactions missed our thin check against measurements: the lowest energies of reaction were about 1.1 eV (530%) too low, the measured ones lay between our lowest and typical ones, and one of three orders was wrong. In small molecules all four functionals put such tops about 0.2 eV (15%) under CCSD(T)'s, so their agreement doesn't bound the error. A typical value is also unsure by about 0.2 eV (11 to 27%), from the choice of bonds. In films with a metal, a harder search moved values by up to 0.4 eV (about half their size), and a large molecule's typical ones by far more."], "members": [{"member": "H₂", "r²SCAN+rVV10": 1.95, "r²SCAN": 1.96, "rev-vdW-DF2": 1.92, "PBE0-D3(BJ)": 1.94}, {"member": "NH₃", "r²SCAN+rVV10": 1.04, "r²SCAN": 1.04, "rev-vdW-DF2": 0.97, "PBE0-D3(BJ)": 1.07}, {"member": "H₂O", "r²SCAN+rVV10": 0.88, "r²SCAN": 0.89, "rev-vdW-DF2": 0.75, "PBE0-D3(BJ)": 0.89}, {"member": "HF", "r²SCAN+rVV10": 0.75, "r²SCAN": 0.75, "rev-vdW-DF2": 0.71, "PBE0-D3(BJ)": 0.78}, {"member": "HCl", "r²SCAN+rVV10": 0.66, "r²SCAN": 0.65, "rev-vdW-DF2": 0.57, "PBE0-D3(BJ)": 0.62}], "agreement": {"margin": 0.1, "all methods": {"on_each_member's_sign": {"agree": 5, "disagree": 0}, "on_each_pair's_order": {"agree": 8, "disagree": 0, "too_close_to_tell": 2}}, "r²SCAN against r²SCAN+rVV10": {"on_each_member's_sign": {"agree": 5, "disagree": 0}, "on_each_pair's_order": {"agree": 9, "disagree": 0, "too_close_to_tell": 1}, "mean_difference": 0.002, "mean_absolute_difference_as_percent_of_the_mean_size": 0.6, "mean_absolute_difference_in_changes_between_members_as_percent_of_their_mean_size": 1.7}, "rev-vdW-DF2 against r²SCAN+rVV10": {"on_each_member's_sign": {"agree": 5, "disagree": 0}, "on_each_pair's_order": {"agree": 8, "disagree": 0, "too_close_to_tell": 2}, "mean_difference": -0.072, "mean_absolute_difference_as_percent_of_the_mean_size": 6.8, "mean_absolute_difference_in_changes_between_members_as_percent_of_their_mean_size": 8.7}, "PBE0-D3(BJ) against r²SCAN+rVV10": {"on_each_member's_sign": {"agree": 5, "disagree": 0}, "on_each_pair's_order": {"agree": 9, "disagree": 0, "too_close_to_tell": 1}, "mean_difference": 0.004, "mean_absolute_difference_as_percent_of_the_mean_size": 2.3, "mean_absolute_difference_in_changes_between_members_as_percent_of_their_mean_size": 6.3}}}, {"quantity": "the lowest energy of reaction, in eV", "methods_and_checks": ["Plane-wave PAW DFT in VASP 6.6.1, at Γ, in periodic amorphous cells with no surface, which a learned potential quenched or annealed and DFT relaxed. The learned potential PET-MAD searched the bonds, and r²SCAN+rVV10 repeated a few. The other methods are single points at its structures. A molecule H–Y splits across a bond M–X, to give M–Y and X–H. It reacts, with no second one to help it, and energies have no zero-point term. A top is a path's highest saddle, and its barrier counts from the lowest minimum found before it, inside the film. A lowest value is among the few bonds that DFT repeated, and a typical one is a mean over about three near the potential's median. Energies over the free gas include the strain of making room in a cell of fixed volume, which a surface would spare, and which can outweigh the bonds' own energies in a dense film or for a large molecule. At a metal, Y usually ends among several cations, of which M is only one and needn't be the nearest, so a film's different bonds can give much the same products. In a silicate X may have no second Si, so that the reaction there cuts no bridge between two Si. These reactions missed our thin check against measurements: the lowest energies of reaction were about 1.1 eV (530%) too low, the measured ones lay between our lowest and typical ones, and one of three orders was wrong. In small molecules all four functionals put such tops about 0.2 eV (15%) under CCSD(T)'s, so their agreement doesn't bound the error. A typical value is also unsure by about 0.2 eV (11 to 27%), from the choice of bonds. In films with a metal, a harder search moved values by up to 0.4 eV (about half their size), and a large molecule's typical ones by far more."], "members": [{"member": "H₂", "r²SCAN+rVV10": 0.6, "r²SCAN": 0.7, "rev-vdW-DF2": 0.62, "PBE0-D3(BJ)": 0.52}, {"member": "NH₃", "r²SCAN+rVV10": -0.04, "r²SCAN": 0.21, "rev-vdW-DF2": 0.03, "PBE0-D3(BJ)": 0.02}, {"member": "H₂O", "r²SCAN+rVV10": -0.45, "r²SCAN": -0.25, "rev-vdW-DF2": -0.33, "PBE0-D3(BJ)": -0.34}, {"member": "HF", "r²SCAN+rVV10": -0.7, "r²SCAN": -0.55, "rev-vdW-DF2": -0.55, "PBE0-D3(BJ)": -0.54}, {"member": "HCl", "r²SCAN+rVV10": -0.25, "r²SCAN": 0.04, "rev-vdW-DF2": -0.16, "PBE0-D3(BJ)": -0.21}], "agreement": {"margin": 0.1, "all methods": {"on_each_member's_sign": {"agree": 3, "disagree": 0, "too_close_to_tell": 2}, "on_each_pair's_order": {"agree": 10, "disagree": 0}}, "r²SCAN against r²SCAN+rVV10": {"on_each_member's_sign": {"agree": 3, "disagree": 0, "too_close_to_tell": 2}, "on_each_pair's_order": {"agree": 10, "disagree": 0}, "mean_difference": 0.198, "mean_absolute_difference_as_percent_of_the_mean_size": 48.5, "mean_absolute_difference_in_changes_between_members_as_percent_of_their_mean_size": 15.9}, "rev-vdW-DF2 against r²SCAN+rVV10": {"on_each_member's_sign": {"agree": 4, "disagree": 0, "too_close_to_tell": 1}, "on_each_pair's_order": {"agree": 10, "disagree": 0}, "mean_difference": 0.09, "mean_absolute_difference_as_percent_of_the_mean_size": 22.1, "mean_absolute_difference_in_changes_between_members_as_percent_of_their_mean_size": 10.3}, "PBE0-D3(BJ) against r²SCAN+rVV10": {"on_each_member's_sign": {"agree": 4, "disagree": 0, "too_close_to_tell": 1}, "on_each_pair's_order": {"agree": 10, "disagree": 0}, "mean_difference": 0.058, "mean_absolute_difference_as_percent_of_the_mean_size": 22.1, "mean_absolute_difference_in_changes_between_members_as_percent_of_their_mean_size": 18.3}}}, {"quantity": "a typical top over the free gas, in eV", "methods_and_checks": ["Plane-wave PAW DFT in VASP 6.6.1, at Γ, in periodic amorphous cells with no surface, which a learned potential quenched or annealed and DFT relaxed. The learned potential PET-MAD searched the bonds, and r²SCAN+rVV10 repeated a few. The other methods are single points at its structures. A molecule H–Y splits across a bond M–X, to give M–Y and X–H. It reacts, with no second one to help it, and energies have no zero-point term. A top is a path's highest saddle, and its barrier counts from the lowest minimum found before it, inside the film. A lowest value is among the few bonds that DFT repeated, and a typical one is a mean over about three near the potential's median. Energies over the free gas include the strain of making room in a cell of fixed volume, which a surface would spare, and which can outweigh the bonds' own energies in a dense film or for a large molecule. At a metal, Y usually ends among several cations, of which M is only one and needn't be the nearest, so a film's different bonds can give much the same products. In a silicate X may have no second Si, so that the reaction there cuts no bridge between two Si. These reactions missed our thin check against measurements: the lowest energies of reaction were about 1.1 eV (530%) too low, the measured ones lay between our lowest and typical ones, and one of three orders was wrong. In small molecules all four functionals put such tops about 0.2 eV (15%) under CCSD(T)'s, so their agreement doesn't bound the error. A typical value is also unsure by about 0.2 eV (11 to 27%), from the choice of bonds. In films with a metal, a harder search moved values by up to 0.4 eV (about half their size), and a large molecule's typical ones by far more."], "members": [{"member": "H₂", "note": "It's over 3 bonds. M and X stay bonded at 1 of them. A doubt at one of them: The path's own end is only 0.20 eV under its top, so the way on to the products' lowest form may pass higher.", "r²SCAN+rVV10": 2.65, "r²SCAN": 2.75, "rev-vdW-DF2": 2.59, "PBE0-D3(BJ)": 2.59}, {"member": "NH₃", "note": "It's over 3 bonds.", "r²SCAN+rVV10": 1.84, "r²SCAN": 2.09, "rev-vdW-DF2": 1.75, "PBE0-D3(BJ)": 1.88}, {"member": "H₂O", "note": "It's over 3 bonds. M and X stay bonded at 1 of them. A doubt at one of them: The path's stretches weren't all joined by saddles' own descents, so it may have a further hump. A doubt at one of them: The path's own end is only 0.06 eV under its top, so the way on to the products' lowest form may pass higher.", "r²SCAN+rVV10": 1.34, "r²SCAN": 1.55, "rev-vdW-DF2": 1.36, "PBE0-D3(BJ)": 1.47}, {"member": "HF", "note": "It's over 3 bonds.", "r²SCAN+rVV10": 1.0, "r²SCAN": 1.16, "rev-vdW-DF2": 1.06, "PBE0-D3(BJ)": 1.16}, {"member": "HCl", "note": "It's over 2 bonds. M and X stay bonded at 1 of them.", "r²SCAN+rVV10": 1.38, "r²SCAN": 1.68, "rev-vdW-DF2": 1.37, "PBE0-D3(BJ)": 1.42}], "agreement": {"margin": 0.1, "all methods": {"on_each_member's_sign": {"agree": 5, "disagree": 0}, "on_each_pair's_order": {"agree": 9, "disagree": 0, "too_close_to_tell": 1}}, "r²SCAN against r²SCAN+rVV10": {"on_each_member's_sign": {"agree": 5, "disagree": 0}, "on_each_pair's_order": {"agree": 9, "disagree": 0, "too_close_to_tell": 1}, "mean_difference": 0.204, "mean_absolute_difference_as_percent_of_the_mean_size": 12.4, "mean_absolute_difference_in_changes_between_members_as_percent_of_their_mean_size": 12.9}, "rev-vdW-DF2 against r²SCAN+rVV10": {"on_each_member's_sign": {"agree": 5, "disagree": 0}, "on_each_pair's_order": {"agree": 9, "disagree": 0, "too_close_to_tell": 1}, "mean_difference": -0.016, "mean_absolute_difference_as_percent_of_the_mean_size": 2.9, "mean_absolute_difference_in_changes_between_members_as_percent_of_their_mean_size": 10.0}, "PBE0-D3(BJ) against r²SCAN+rVV10": {"on_each_member's_sign": {"agree": 5, "disagree": 0}, "on_each_pair's_order": {"agree": 9, "disagree": 0, "too_close_to_tell": 1}, "mean_difference": 0.062, "mean_absolute_difference_as_percent_of_the_mean_size": 5.2, "mean_absolute_difference_in_changes_between_members_as_percent_of_their_mean_size": 13.9}}}, {"quantity": "a typical barrier, in eV", "methods_and_checks": ["Plane-wave PAW DFT in VASP 6.6.1, at Γ, in periodic amorphous cells with no surface, which a learned potential quenched or annealed and DFT relaxed. The learned potential PET-MAD searched the bonds, and r²SCAN+rVV10 repeated a few. The other methods are single points at its structures. A molecule H–Y splits across a bond M–X, to give M–Y and X–H. It reacts, with no second one to help it, and energies have no zero-point term. A top is a path's highest saddle, and its barrier counts from the lowest minimum found before it, inside the film. A lowest value is among the few bonds that DFT repeated, and a typical one is a mean over about three near the potential's median. Energies over the free gas include the strain of making room in a cell of fixed volume, which a surface would spare, and which can outweigh the bonds' own energies in a dense film or for a large molecule. At a metal, Y usually ends among several cations, of which M is only one and needn't be the nearest, so a film's different bonds can give much the same products. In a silicate X may have no second Si, so that the reaction there cuts no bridge between two Si. These reactions missed our thin check against measurements: the lowest energies of reaction were about 1.1 eV (530%) too low, the measured ones lay between our lowest and typical ones, and one of three orders was wrong. In small molecules all four functionals put such tops about 0.2 eV (15%) under CCSD(T)'s, so their agreement doesn't bound the error. A typical value is also unsure by about 0.2 eV (11 to 27%), from the choice of bonds. In films with a metal, a harder search moved values by up to 0.4 eV (about half their size), and a large molecule's typical ones by far more."], "members": [{"member": "H₂", "note": "It's over 3 bonds. M and X stay bonded at 1 of them. A doubt at one of them: The path's own end is only 0.20 eV under its top, so the way on to the products' lowest form may pass higher.", "r²SCAN+rVV10": 2.63, "r²SCAN": 2.63, "rev-vdW-DF2": 2.53, "PBE0-D3(BJ)": 2.58}, {"member": "NH₃", "note": "It's over 3 bonds.", "r²SCAN+rVV10": 2.36, "r²SCAN": 2.37, "rev-vdW-DF2": 2.18, "PBE0-D3(BJ)": 2.35}, {"member": "H₂O", "note": "It's over 3 bonds. M and X stay bonded at 1 of them. A doubt at one of them: The path's stretches weren't all joined by saddles' own descents, so it may have a further hump. A doubt at one of them: The path's own end is only 0.06 eV under its top, so the way on to the products' lowest form may pass higher.", "r²SCAN+rVV10": 1.9, "r²SCAN": 1.91, "rev-vdW-DF2": 1.81, "PBE0-D3(BJ)": 1.93}, {"member": "HF", "note": "It's over 3 bonds.", "r²SCAN+rVV10": 1.58, "r²SCAN": 1.58, "rev-vdW-DF2": 1.54, "PBE0-D3(BJ)": 1.61}, {"member": "HCl", "note": "It's over 2 bonds. M and X stay bonded at 1 of them.", "r²SCAN+rVV10": 1.38, "r²SCAN": 1.39, "rev-vdW-DF2": 1.24, "PBE0-D3(BJ)": 1.39}], "agreement": {"margin": 0.1, "all methods": {"on_each_member's_sign": {"agree": 5, "disagree": 0}, "on_each_pair's_order": {"agree": 10, "disagree": 0}}, "r²SCAN against r²SCAN+rVV10": {"on_each_member's_sign": {"agree": 5, "disagree": 0}, "on_each_pair's_order": {"agree": 10, "disagree": 0}, "mean_difference": 0.006, "mean_absolute_difference_as_percent_of_the_mean_size": 0.3, "mean_absolute_difference_in_changes_between_members_as_percent_of_their_mean_size": 0.9}, "rev-vdW-DF2 against r²SCAN+rVV10": {"on_each_member's_sign": {"agree": 5, "disagree": 0}, "on_each_pair's_order": {"agree": 10, "disagree": 0}, "mean_difference": -0.11, "mean_absolute_difference_as_percent_of_the_mean_size": 5.6, "mean_absolute_difference_in_changes_between_members_as_percent_of_their_mean_size": 10.1}, "PBE0-D3(BJ) against r²SCAN+rVV10": {"on_each_member's_sign": {"agree": 5, "disagree": 0}, "on_each_pair's_order": {"agree": 10, "disagree": 0}, "mean_difference": 0.002, "mean_absolute_difference_as_percent_of_the_mean_size": 1.3, "mean_absolute_difference_in_changes_between_members_as_percent_of_their_mean_size": 6.1}}}, {"quantity": "a typical energy of reaction, in eV", "methods_and_checks": ["Plane-wave PAW DFT in VASP 6.6.1, at Γ, in periodic amorphous cells with no surface, which a learned potential quenched or annealed and DFT relaxed. The learned potential PET-MAD searched the bonds, and r²SCAN+rVV10 repeated a few. The other methods are single points at its structures. A molecule H–Y splits across a bond M–X, to give M–Y and X–H. It reacts, with no second one to help it, and energies have no zero-point term. A top is a path's highest saddle, and its barrier counts from the lowest minimum found before it, inside the film. A lowest value is among the few bonds that DFT repeated, and a typical one is a mean over about three near the potential's median. Energies over the free gas include the strain of making room in a cell of fixed volume, which a surface would spare, and which can outweigh the bonds' own energies in a dense film or for a large molecule. At a metal, Y usually ends among several cations, of which M is only one and needn't be the nearest, so a film's different bonds can give much the same products. In a silicate X may have no second Si, so that the reaction there cuts no bridge between two Si. These reactions missed our thin check against measurements: the lowest energies of reaction were about 1.1 eV (530%) too low, the measured ones lay between our lowest and typical ones, and one of three orders was wrong. In small molecules all four functionals put such tops about 0.2 eV (15%) under CCSD(T)'s, so their agreement doesn't bound the error. A typical value is also unsure by about 0.2 eV (11 to 27%), from the choice of bonds. In films with a metal, a harder search moved values by up to 0.4 eV (about half their size), and a large molecule's typical ones by far more."], "members": [{"member": "H₂", "note": "It's over 3 bonds. M and X stay bonded at 1 of them.", "r²SCAN+rVV10": 1.67, "r²SCAN": 1.77, "rev-vdW-DF2": 1.61, "PBE0-D3(BJ)": 1.58}, {"member": "NH₃", "note": "It's over 3 bonds.", "r²SCAN+rVV10": 1.13, "r²SCAN": 1.38, "rev-vdW-DF2": 1.05, "PBE0-D3(BJ)": 1.15}, {"member": "H₂O", "note": "It's over 3 bonds. M and X stay bonded at 1 of them.", "r²SCAN+rVV10": 0.46, "r²SCAN": 0.67, "rev-vdW-DF2": 0.54, "PBE0-D3(BJ)": 0.56}, {"member": "HF", "note": "It's over 3 bonds.", "r²SCAN+rVV10": 0.22, "r²SCAN": 0.38, "rev-vdW-DF2": 0.36, "PBE0-D3(BJ)": 0.41}, {"member": "HCl", "note": "It's over 2 bonds. M and X stay bonded at 1 of them.", "r²SCAN+rVV10": 0.97, "r²SCAN": 1.27, "rev-vdW-DF2": 0.94, "PBE0-D3(BJ)": 1.0}], "agreement": {"margin": 0.1, "all methods": {"on_each_member's_sign": {"agree": 5, "disagree": 0}, "on_each_pair's_order": {"agree": 10, "disagree": 0}}, "r²SCAN against r²SCAN+rVV10": {"on_each_member's_sign": {"agree": 5, "disagree": 0}, "on_each_pair's_order": {"agree": 10, "disagree": 0}, "mean_difference": 0.204, "mean_absolute_difference_as_percent_of_the_mean_size": 22.9, "mean_absolute_difference_in_changes_between_members_as_percent_of_their_mean_size": 13.7}, "rev-vdW-DF2 against r²SCAN+rVV10": {"on_each_member's_sign": {"agree": 5, "disagree": 0}, "on_each_pair's_order": {"agree": 10, "disagree": 0}, "mean_difference": 0.01, "mean_absolute_difference_as_percent_of_the_mean_size": 8.8, "mean_absolute_difference_in_changes_between_members_as_percent_of_their_mean_size": 16.2}, "PBE0-D3(BJ) against r²SCAN+rVV10": {"on_each_member's_sign": {"agree": 5, "disagree": 0}, "on_each_pair's_order": {"agree": 10, "disagree": 0}, "mean_difference": 0.05, "mean_absolute_difference_as_percent_of_the_mean_size": 9.7, "mean_absolute_difference_in_changes_between_members_as_percent_of_their_mean_size": 17.9}}}]}